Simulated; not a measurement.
{"formula": "Sr3Au2Zn4", "space_group": "C2/m", "property": "relaxed structure and formation energy", "method": {"name": "r²SCAN", "program": "dft", "known_error": "On alloys and other crystals with few anions or none in our tests, it missed measured formation enthalpies by 0.05 eV per atom and volumes by 1.5% on average. Its competing phases and elements may have used any of our builds. Put on one zero, their energies agreed within 0.13 meV per atom in nine of ten, but about one magnetic run in fifty ended in another state."}, "notes": ["A learned potential took the relaxation's first steps, and DFT finished it. No distortion of lower symmetry was looked for, except any that an order of spins or orbitals brings, so the crystal may be unstable against one.", "The values with spin–orbit coupling rest on a further run, with no atom moved. All the others leave it out.", "The hull is built from a list of measured and predicted phases of these elements, in the same method. Most of those were relaxed by a learned potential and then loosely by DFT, which in a few left the potential's cell as it was.", "In our tests the cohesive energies of 22 transition metals missed by 0.4 eV per atom on average, and a compound carries its elements' errors in proportion.", "The states at the Fermi level are averaged over about 0.1 eV.", "A label such as Sr1 counts that element's sites, in the structure's order.", "The formation energy is relative to fcc Sr (ferromagnetic in r²SCAN, unlike the real metal; the moments lower that metal by about 8 meV per Sr atom), fcc Au and hcp Zn.", "Our list of phases has no other structure of this formula, so none was compared."], "values": {"formation_energy_eV_per_atom": -0.492, "energy_above_hull_meV_per_atom": 16, "cohesive_energy_eV_per_atom": 2.5, "band_gap_eV": 0.0, "states_at_fermi_level_per_eV_per_atom": 0.6, "unenhanced_sommerfeld_coefficient_mJ_per_K2_per_mol_of_atoms": 1.42, "density_g_per_cm3": 6.77, "volume_Å3_per_atom": 25.03, "magnetic_order": "none", "formation_energy_with_spin_orbit_eV_per_atom": -0.501, "band_gap_with_spin_orbit_eV": 0.0, "states_at_fermi_level_with_spin_orbit_per_eV_per_atom": 0.59, "dimensions_of_bonding": 3, "is_polar": false, "nearest_neighbours_Å": {"Zn–Zn": 2.57, "Au–Zn": 2.62, "Sr–Au": 3.33}, "neighbours": {"Sr1": "4 Au at 3.33 Å and 8 Zn (2 at 3.34, 2 at 3.35 and 4 at 3.39 Å)", "Sr2": "4 Au (2 at 3.34, 1 at 3.36 and 1 at 3.44 Å) and 8 Zn at 3.35 to 3.39 Å", "Au": "3 Zn (2 at 2.62 and 1 at 2.64 Å) and 6 Sr at 3.33 to 3.44 Å", "Zn1": "1 Zn at 2.57 Å, 2 Au at 2.62 Å and 6 Sr at 3.34 to 3.39 Å", "Zn2": "2 Zn at 2.57 Å, 1 Au at 2.64 Å and 6 Sr at 3.35 to 3.39 Å"}, "lowest_mixture_of_other_formulas": [{"formula": "SrAu", "space_group": "P2_1/m", "share_of_atoms": 0.444, "formation_energy_eV_per_atom": -0.822, "structure_is_from": "the Materials Project"}, {"formula": "SrZn5", "space_group": "Pnma", "share_of_atoms": 0.444, "formation_energy_eV_per_atom": -0.26, "structure_is_from": "the Materials Project"}, {"formula": "SrZn2", "space_group": "Imma", "share_of_atoms": 0.111, "formation_energy_eV_per_atom": -0.246, "structure_is_from": "the Materials Project"}], "energy_above_that_mixture_meV_per_atom": 16}, "structure": {"cell": {"a": 11.638, "b": 4.488, "c": 8.904, "beta": 104.36}, "sites": [["Sr", "2a", 0, 0, 0], ["Sr", "4i", 0.3297, 0, 0.3369], ["Au", "4i", 0.39, 0, 0.7254], ["Zn", "4i", 0.0499, 0, 0.3863], ["Zn", "4i", 0.2749, 0, 0.9457]], "relaxed_in": "r²SCAN", "before_relaxation": {"source": "a calculated one from the Alexandria database", "space_group": "C2/m", "cell": {"a": 11.618, "b": 4.586, "c": 8.985, "beta": 105.18}, "sites": [["Sr", "2a", 0, 0, 0], ["Sr", "4i", 0.33, 0, 0.3369], ["Au", "4i", 0.3905, 0, 0.7256], ["Zn", "4i", 0.0502, 0, 0.3861], ["Zn", "4i", 0.2751, 0, 0.9467]]}}, "notes_on_the_results": {"notes": ["The relaxed crystal is itself among the listed phases, one from Alexandria.", "No lower state came from starting with parallel spins."]}, "run_times": {"relaxation_and_ground_state": ["The learned potential PET-MAD, first guess at the structure, which DFT may not use (9 atoms): 13 s on 4 vCPUs (Intel Xeon).", "r²SCAN single point, 2 runs (9 atoms): 15 s (162 k-points, light settings) and 22 s (50 k-points, spin-polarised) on 4 vCPUs (AMD EPYC).", "r²SCAN single point, 3 runs (9 atoms): from 10 s (162 k-points, spin-polarised, light settings) to 13 s (450 k-points) on 16 vCPUs (AMD EPYC), summing to 34 s.", "r²SCAN relaxation, 2 runs (9 atoms, 5 steps): 14 s (200 k-points) and 21 s (450 k-points) on 16 vCPUs (AMD EPYC).", "r²SCAN single point with band energies (9 atoms, 200 k-points, bands at 264 k-points): 13 s on 16 vCPUs (AMD EPYC).", "r²SCAN single point with density of states (9 atoms, 108 k-points, 864-point k-mesh for the density of states): 10 s on 16 vCPUs (AMD EPYC).", "r²SCAN+SOC single point with density of states (9 atoms, 108 k-points, 864-point k-mesh for the density of states): 43 s on 16 vCPUs (AMD EPYC).", "Together these used 39 vCPU-minutes."]}}